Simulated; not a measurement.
{"series": "Monolayers with Sb on the site of an atom", "what_changes": "the host", "about": "These values are gathered from the members' own records, and the series may have further members that aren't given here. A pair of members is compared in the methods that have both. The methods disagree on it if two put it in opposite orders, each by more than any stated margin, and it's otherwise too close to tell if one is within that margin. Signs are counted likewise. A percentage is null where the mean size is within the margin. Agreement between methods doesn't show that they're right.", "quantities": [{"quantity": "the neutral defect's formation energy, with every element from its own phase, in eV", "methods_and_checks": ["Plane-wave DFT, of single defects or pairs in free-standing monolayers, in cells of 72 to 252 sites at Γ, with no spin–orbit coupling. Each charge's lowest shape and spin was searched for, and charged cells are corrected to a lone defect. HSE06, r²SCAN+rVV10 and rev-vdW-DF2 are relaxed on their own lattices. The screened hybrid, whose exact exchange follows the sheet's screening, is a single point on HSE06's structure. X_Y is X on a site of Y, v a vacancy, ad an adatom and i an interstitial. The levels missed their lab check, by about 15% of the gap against 12 that were measured on substrates, and ordered those no better than chance. HSE06's type of doping was right in 24 of 26 cases. No formation energy was checked against a measurement."], "members": [{"member": "Sb_P in phosphorene", "HSE06": 0.43, "r²SCAN+rVV10": 0.43, "rev-vdW-DF2": 0.4}, {"member": "Sb_As in arsenene", "HSE06": 0.19, "r²SCAN+rVV10": 0.19, "rev-vdW-DF2": 0.16}], "agreement": {"margin": 0.1, "all methods": {"on_each_member's_sign": {"agree": 2, "disagree": 0}, "on_each_pair's_order": {"agree": 1, "disagree": 0}}, "r²SCAN+rVV10 against HSE06": {"on_each_member's_sign": {"agree": 2, "disagree": 0}, "on_each_pair's_order": {"agree": 1, "disagree": 0}, "mean_difference": 0.0, "mean_absolute_difference_as_percent_of_the_mean_size": 0.0, "mean_absolute_difference_in_changes_between_members_as_percent_of_their_mean_size": 0.0}, "rev-vdW-DF2 against HSE06": {"on_each_member's_sign": {"agree": 2, "disagree": 0}, "on_each_pair's_order": {"agree": 1, "disagree": 0}, "mean_difference": -0.03, "mean_absolute_difference_as_percent_of_the_mean_size": 9.7, "mean_absolute_difference_in_changes_between_members_as_percent_of_their_mean_size": 0.0}}}]}